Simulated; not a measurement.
{"formula": "Bi2NiCoO6", "space_group": "P2_1/c", "property": "orbital make-up of the electronic states", "method": {"name": "r²SCAN+U (U = 2.4 eV on Ni and 2.3 eV on Co), with Löwdin's projections of the states", "program": "our DFT code", "known_error": "In our tests on eleven compounds of Cr to Ni, VASP's U, which acts on other orbitals than our DFT code's, gave the d states 1 to 9 points more of the valence edge, in one made the lowest empty state another band's, and moved the d states' centre up by up to 0.4 eV and the anion's p down by up to 0.6 in the five where those were compared, while another choice of orbitals often changes a share by 10 to 60% of itself."}, "notes": ["Our DFT code projects the states on free atoms' orbitals, made orthogonal by Löwdin's method, and our own script averages over energy, so counts and shares are approximate.", "A shell's centre is the mean energy of the middle 80% of its filled states, over all its element's atoms, and its marks are the means around their 10% and 90% points. Its count includes its share of the bonds, so a formally empty shell has one too.", "What a shell has below the lowest energy that is counted, as in the 2s bands of N, O and F, is left out, so its count can be short.", "Energies are from the Fermi level, and states are counted down to −12 eV, or −17 for Bi 6s. A shell may have gaps between its marks, so its centre is a mean and needn't be a level. Weight in a distant band can pull a mark far out, and the centre too.", "The U lowers the filled states of the shell that it acts on and raises the empty ones, so these figures depend on its size.", "Densities of states are of both spins, and are converged to about 5%, except beside narrow peaks and in dips. Those at the Fermi level are averaged over about 0.1 eV, so beside a steep edge they take in its tail.", "The rest of the states lies in shells that aren't named, such as most elements' outer s, or in no orbital, as between the atoms. Most metals' empty p shells aren't projected on, so their neighbours' counts and shares take in part of that weight.", "These states are calculated without spin–orbit coupling, which would split Bi 6p.", "The remaining notes are on the crystal's structure and ground state.", "r²SCAN+U can choose the wrong magnetic order, or give one to a crystal that really has none."], "caution": "The crystal's structure or ground state is in some doubt; see the notes after the results.", "values": {"filled_shells": {"Bi 6s": {"electrons_per_atom": 1.7, "centre_eV": -8.67, "lower_mark_eV": -10.5, "upper_mark_eV": -1.0}, "Bi 6p": {"electrons_per_atom": 1.2, "centre_eV": -4.5, "lower_mark_eV": -6.3, "upper_mark_eV": -1.9}, "Ni 3d": {"electrons_per_atom": 8.2, "centre_eV": -3.42, "lower_mark_eV": -5.9, "upper_mark_eV": -1.6}, "Co 3d": {"electrons_per_atom": 7.1, "centre_eV": -2.99, "lower_mark_eV": -5.5, "upper_mark_eV": -1.2}, "O 2p": {"electrons_per_atom": 5.0, "centre_eV": -3.43, "lower_mark_eV": -6.2, "upper_mark_eV": -1.1}}, "states_at_the_fermi_level_per_eV_per_atom": 0.37, "mean_states_per_eV_per_atom_in_ranges_from_the_fermi_level": {"−1.5 to 0 eV": 0.5, "−0.3 to 0 eV": 0.43, "0 to 0.3 eV": 0.29, "0 to 1.5 eV": 0.067}, "shares_at_the_fermi_level_percent": {"O 2p": 67, "Bi 6s": 17, "Co 3d": 10, "Ni 3d": 4, "Bi 6p": 1, "the rest": 2}, "states_at_the_fermi_level_per_eV_per_atom_of_its_element": {"Bi 6s": 0.31, "Bi 6p": 0.027, "Ni 3d": 0.13, "Co 3d": 0.35, "O 2p": 0.41}}, "structure": {"cell": {"a": 5.3, "b": 5.612, "c": 9.226, "beta": 124.72}, "sites": [["Bi", "4e", 0.2361, 0.0607, 0.7473], ["Ni", "2a", 0, 0, 0], ["Co", "2d", 0.5, 0, 0.5], ["O", "4e", 0.1561, 0.1846, 0.4573], ["O", "4e", 0.2672, 0.7078, 0.45], ["O", "4e", 0.3592, 0.0349, 0.2583]], "relaxed_in": "r²SCAN+U (U = 2.4 eV on Ni and 2.3 eV on Co)", "starting_structure": "a calculated one from the Alexandria database"}, "ground_state": {"method": "r²SCAN+U", "program": "our DFT code", "energy_above_hull_meV_per_atom": 61, "magnetic_order": "ferromagnetic"}, "notes_on_the_results": {"notes": ["Within 1.5 eV of the Fermi level the density of states, per eV and atom and averaged over about 0.1 eV, is highest (1.06) at −1.45 eV. Within 1.5 eV of the Fermi level it is lowest (0.000) at +1.10 eV.", "The remaining notes are on the crystal's structure and ground state.", "The electrons with a U may settle in several states, and this is the lowest that a search found in this cell.", "The crystal comes out as a metal with its U, which suits insulators: a U favours moments, and an order of charges or orbitals that would open a gap can be missed."]}, "run_times": {"this_property": ["Our DFT code, r²SCAN+U single point with density of states (20 atoms, 245 k-points, 1,404-point k-mesh for the density of states, spin-polarised): 4.9 min on 16 vCPUs (AMD EPYC)."]}}